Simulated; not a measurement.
{"subject": "InGaZnO₄ with Sc on 11.1% of the In sites (1.4×10²¹ cm⁻³)", "series": ["Dopants on 11.1% of the In sites of InGaZnO₄ (1.4×10²¹ cm⁻³)", "Sc on In in InGaZnO₄"], "host": {"name": "InGaZnO₄", "space_group": "R3m", "conventional_vectors_ang": {"a": [-1.655, 2.867, 0.0], "b": [3.311, 0.0, 0.0], "c": [0.0, 0.0, -25.765]}, "about": "Its lattice was relaxed beforehand in our DFT code, with r²SCAN. It's a crystal with its Ga and Zn in separate layers. Real IGZO has those mixed, and in transistors is mostly amorphous.", "conduction_edge_at": "Γ", "valence_edge_at": "0.33 of the way from Γ to Z"}, "cell": {"about": "One neutral dopant in a periodic cell with the undoped lattice, so the dopants form an ordered array, all of them substitutional, with no pairs, clusters or compensating defects. It doesn't show whether so much can be dissolved, or how much of it would be active in a real sample. In particular, one neutral dopant can't form a negative DX centre by taking another's electron.", "formula": "Zn9In8Ga9O36Sc", "nearest_dopants_apart_ang": 9.9, "vectors_ang": [[-4.966, 8.601, 0.0], [9.932, 0.0, 0.0], [4.966, -0.956, -8.588]]}, "structure": {"method": "r²SCAN in VASP 6.6.1 (our patched build), on a k-mesh of 3×3×3, through Γ, with our own optimiser. PBEsol first relaxed 6 starts with no symmetry in a cell of 63 atoms: the dopant on its site, with its neighbours moved out or in, with a bond broken in either of two ways, and shaken. r²SCAN then relaxed the lowest few there, each with the symmetry that it nearly had, and the best once more with no symmetry and a bond stretched. A form with less symmetry is taken only if it's lower by about 0.03 eV. In r²SCAN, a dopant whose valence differs from the replaced atom's began with a moment, and unless one is given lost it, or was lower without it. A hybrid's own relaxation, which wasn't run, might trap a carrier that this leaves free.", "site": "In site, beside 6 O", "point_group": "m", "dopant's_move_ang": 0.02, "bonds_ang": ["O 2.142", "O 2.143", "O 2.143", "O 2.156", "O 2.156", "O 2.158"], "the_replaced_atom's_bonds_ang": ["O 2.185", "O 2.185", "O 2.185", "O 2.191", "O 2.191", "O 2.191"], "atoms_near_the_dopant_ang": ["Sc 0.000 0.000 0.000", "O 0.000 -1.862 1.059", "O 1.614 0.932 1.058", "O -1.614 0.932 1.058", "O 1.630 -0.941 -1.051", "O -1.630 -0.941 -1.051", "O 0.000 1.885 -1.052", "O 0.000 0.000 -3.024", "In 1.652 -2.860 0.015", "In -1.653 -2.860 0.015", "In 3.304 0.000 0.013", "In -3.304 0.000 0.013", "In -1.652 2.862 0.014", "In 1.652 2.862 0.014", "Ga 1.657 -0.953 -3.003", "Ga -1.657 -0.953 -3.003", "Ga 0.000 1.912 -3.003", "Zn 1.652 0.954 3.028", "Zn -1.652 0.954 3.028", "Zn 0.000 -1.905 3.029", "O 0.000 0.002 3.613", "O 0.000 -3.819 -1.049", "O 3.308 1.912 -1.049", "O -3.309 1.912 -1.049", "O 3.308 -1.909 1.072", "O -3.308 -1.909 1.072", "O 0.000 3.820 1.071"], "notes": ["This cell's shape keeps only a mirror of the crystal's symmetry."]}, "lattice_strain": {"method": "r²SCAN in VASP 6.6.1 (our patched build): the doped cell's stress, less the undoped cell's and corrected for the plane waves' cutoff and the forces left on its atoms, over the host's stiffness. This is the strain that would free the cell, to first order, averaged over the dopant's orientations. It includes the free carriers' own effect. The bands below are at the undoped lattice, and the gap's further change is the undoped host's under this strain, in r²SCAN.", "known_error": "Against measured lattices, for 17 dopants in Si, Ge, diamond, GaAs, GaSb and two oxides, the median error in the strain over the dopants' density was 0.25 Å³, or 9%, with every sign right, which passed our check. In those oxides, Nb's in SrTiO₃ was 1% too large, and Sn's in In₂O₃ 37% too small. It has no layered host.", "mean_linear_strain_percent": -0.093, "by_axis_percent": {"across c": -0.1, "along c": -0.078}, "linear_strain_over_the_dopants'_density_ang3": -0.68, "gap's_further_change_eV": 0.01}, "bands": {"method": "Each method is a self-consistent run in VASP 6.6.1 (our patched build) on the structure above, with a Gaussian smearing of 0.08 eV and no spin–orbit coupling. Our own script unfolds its orbitals by projecting them on the host's Bloch states. A doped cell's band edge is where most of the weight of the host's edge state has gone, so the dopant's own states may lie in the gap beyond it. Where the dopant splits degenerate states, an edge or valley is the mean of those that fold onto one k-point of the cell. Changes are from the same cell with no dopant, and an edge's own shift is against the mean potential at the cores of the host's atoms beyond the dopant's neighbours. A share on an atom is that of the weight within all the atoms' spheres. Carriers count as free where over half of their orbital (or 35%, if that gives a whole number of them) lies on the host's few states nearest the edge, or nearly all on its nearest dozen, and the edge itself holds some. Two filled orbitals that share one such state evenly count as one. The plane waves reach 430 eV, with the PAW files Ga_d_GW, In_d_GW, O_GW, Sc_sv and Zn_GW. The array folds host states near the conduction edge onto each other, and the dopant's self-consistent potential mixes them. The scattering potential is the root-mean-square matrix element between those that first become nearly level, about 1.51 eV from the edge and 0.73 Å⁻¹ apart, times the cell's volume. Where a second band is nearly level at the same wavevector, the mean includes the element with it too, which may be zero by symmetry. In the Born approximation the rate of scattering between them goes as its square. It isn't a mobility, and says nothing of scattering between other states. It's left out where the dopant mixes them strongly with further levels. Levels are from the doped cell's valence edge, and their ranges are over the k-points that were run. The dopant's own are the states with over a quarter of their weight on it, within the energies that were looked at.", "known_error": "For 11 isovalent dopants in tetrahedral hosts and In₂O₃, HSE06's change of gap, with the lattice free, always had the measured sign, and a median error of 0.02 eV, or 18% (15 to 34% in the meta-GGAs). It missed our check on the differences between one host's dopants. In our tests on F in ZnO and Al in Si, a cutoff of 620 eV with finer grids moved the meta-GGAs' change of gap, Fermi level and mass by at most 1%. For Al in 54 atoms of Si, a finer k-mesh moved HSE06's by 3%, 1% and under 1%. The array's shape matters. For 147 dopants in two shapes of cell, scaled to one concentration, r²SCAN's change of gap differed by a median of 0.012 eV (28% of it), and for one in ten by over 0.04 eV, or more than its own size. ", "HSE06, a screened hybrid": {"k_mesh": "2×2×2, shifted off Γ", "spin": "It was run without spin.", "outcome": "It gives no free carriers.", "undoped_gap_eV": 2.995, "gap_change_eV": 0.124, "conduction_edge": {"shift_eV": 0.126, "weight_kept_percent": 98, "on_the_dopant_percent": 0.8}, "valence_edge": {"shift_eV": 0.002, "weight_kept_percent": 99, "on_the_dopant_percent": 0.1}, "gap_between_the_cell's_filled_and_empty_bands_at_the_k_points_run_eV": 3.118, "conduction_band_at_the_level_that_one_electron_for_each_dopant_would_reach": {"slope_over_the_undoped_band's": 0.98, "with_only_the_seven_nearest_put_down_to_the_array": 0.98, "with_the_array's_own_slowing": 0.97, "weight_kept_percent": 97, "on_the_dopant_percent": 0.8, "mostly_in_its_shell": "s", "on_the_replaced_atom_when_undoped_percent": 2.9}, "scattering_potential_for_electrons_eV_ang3": 45.0, "dopant's_own_levels": [{"shell": "d", "lies": "in the conduction band", "mean_eV": 6.59, "range_eV": [6.34, 6.95], "filled_percent": 0, "on_the_dopant_percent": 55}], "energies_looked_at_eV": [-1.2, 6.6]}, "r²SCAN, a meta-GGA": {"k_mesh": "5×5×5, through Γ", "spin": "It was run without spin.", "outcome": "It gives no free carriers.", "undoped_gap_eV": 1.749, "gap_change_eV": 0.128, "conduction_edge": {"shift_eV": 0.128, "weight_kept_percent": 97, "on_the_dopant_percent": 0.8}, "valence_edge": {"shift_eV": 0.001, "weight_kept_percent": 99, "on_the_dopant_percent": 0.1}, "gap_between_the_cell's_filled_and_empty_bands_at_the_k_points_run_eV": 1.876, "conduction_band_at_the_level_that_one_electron_for_each_dopant_would_reach": {"slope_over_the_undoped_band's": 0.98, "with_only_the_seven_nearest_put_down_to_the_array": 0.98, "with_the_array's_own_slowing": 0.96, "weight_kept_percent": 97, "on_the_dopant_percent": 0.8, "mostly_in_its_shell": "d", "on_the_replaced_atom_when_undoped_percent": 3.0}, "scattering_potential_for_electrons_eV_ang3": 41.0, "dopant's_own_levels": [{"shell": "d", "lies": "in the conduction band", "mean_eV": 5.0, "range_eV": [4.71, 5.43], "filled_percent": 0, "on_the_dopant_percent": 60}], "energies_looked_at_eV": [-1.1, 5.4]}, "TASK, a meta-GGA made for band gaps": {"k_mesh": "5×5×5, through Γ", "spin": "It was run without spin.", "outcome": "It gives no free carriers.", "undoped_gap_eV": 2.672, "gap_change_eV": 0.128, "conduction_edge": {"shift_eV": 0.129, "weight_kept_percent": 98, "on_the_dopant_percent": 0.6}, "valence_edge": {"shift_eV": 0.001, "weight_kept_percent": 99, "on_the_dopant_percent": 0.0}, "gap_between_the_cell's_filled_and_empty_bands_at_the_k_points_run_eV": 2.799, "conduction_band_at_the_level_that_one_electron_for_each_dopant_would_reach": {"slope_over_the_undoped_band's": 0.98, "with_only_the_seven_nearest_put_down_to_the_array": 0.98, "with_the_array's_own_slowing": 0.96, "weight_kept_percent": 97, "on_the_dopant_percent": 0.8, "mostly_in_its_shell": "d", "on_the_replaced_atom_when_undoped_percent": 2.8}, "scattering_potential_for_electrons_eV_ang3": 50.0, "dopant's_own_levels": [{"shell": "d", "lies": "in the conduction band", "mean_eV": 5.56, "range_eV": [5.23, 6.02], "filled_percent": 0, "on_the_dopant_percent": 71}], "energies_looked_at_eV": [-1.2, 6.3]}, "LAK, a meta-GGA made for gaps and bonding": {"k_mesh": "5×5×5, through Γ", "spin": "It was run without spin.", "outcome": "It gives no free carriers.", "undoped_gap_eV": 1.981, "gap_change_eV": 0.122, "conduction_edge": {"shift_eV": 0.123, "weight_kept_percent": 98, "on_the_dopant_percent": 0.9}, "valence_edge": {"shift_eV": 0.001, "weight_kept_percent": 99, "on_the_dopant_percent": 0.1}, "gap_between_the_cell's_filled_and_empty_bands_at_the_k_points_run_eV": 2.102, "conduction_band_at_the_level_that_one_electron_for_each_dopant_would_reach": {"slope_over_the_undoped_band's": 0.98, "with_only_the_seven_nearest_put_down_to_the_array": 0.98, "with_the_array's_own_slowing": 0.96, "weight_kept_percent": 97, "on_the_dopant_percent": 0.9, "mostly_in_its_shell": "d", "on_the_replaced_atom_when_undoped_percent": 2.9}, "scattering_potential_for_electrons_eV_ang3": 42.0, "dopant's_own_levels": [{"shell": "d", "lies": "in the conduction band", "mean_eV": 5.16, "range_eV": [4.85, 5.62], "filled_percent": 0, "on_the_dopant_percent": 65}], "energies_looked_at_eV": [-1.1, 5.6]}, "agreement": "The methods agree on the number of free carriers. At the undoped lattice the gap widens in HSE06, r²SCAN, TASK and LAK."}, "run_times": ["PBEsol relaxation of a doped cell in VASP, 6 runs (63 atoms): 323 to 579 s each on 8 vCPUs (AMD EPYC, Intel Xeon).", "r²SCAN relaxation of a doped cell in VASP, 2 runs (63 atoms): 2,213 to 4,025 s each on 32 vCPUs (AMD EPYC).", "r²SCAN stress of the doped cell in VASP (63 atoms): 3,980 s on 32 vCPUs (AMD EPYC).", "r²SCAN stress of the undoped cell in VASP (63 atoms): 3,792 s on 32 vCPUs (AMD EPYC).", "r²SCAN bands of the doped cell in VASP (63 atoms): 2,144 s on 32 vCPUs (AMD EPYC).", "r²SCAN bands of the undoped cell in VASP (63 atoms): 2,263 s on 32 vCPUs (AMD EPYC).", "TASK bands of the doped cell in VASP (63 atoms): 3,059 s on 32 vCPUs (AMD EPYC).", "TASK bands of the undoped cell in VASP (63 atoms): 4,301 s on 32 vCPUs (AMD EPYC).", "LAK bands of the doped cell in VASP (63 atoms): 1,985 s on 32 vCPUs (AMD EPYC).", "LAK bands of the undoped cell in VASP (63 atoms): 1,437 s on 32 vCPUs (Intel Xeon).", "HSE06 bands of the doped cell in VASP (63 atoms): 7,897 s on 32 vCPUs (AMD EPYC).", "HSE06 bands of the undoped cell in VASP (63 atoms): 5,249 s on 32 vCPUs (AMD EPYC)."]}